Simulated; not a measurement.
{"formula": "SrGaAlSe4", "space_group": "P4/nbm", "property": "Seebeck coefficient against doping and temperature", "of": {"carriers": "electrons"}, "method": {"name": "Boltzmann equation at a constant relaxation time, on r²SCAN's bands with spin–orbit coupling and without rVV10", "program": "The DFT code and BoltzTraP2 26.3.1", "known_error": "In our only tests with gaps over 1 eV in r²SCAN, on three oxides and TiCoSb, whose gaps reach 2.2 eV, it fell short of all 14 measured coefficients, typically by a third."}, "notes": ["BoltzTraP2 interpolated the bands from 165 k-points that symmetry leaves distinct, and misses further points near the edges by about 1 meV.", "Each mass is that of one parabolic band with as many electrons and the same conductivity or Seebeck coefficient.", "The values without an axis are for grains of all orientations side by side.", "While one sign of carrier conducts, the coefficient depends on how the relaxation time changes with energy, and not on its length. The second set of values has scattering in proportion to the density of states, which in doped crystals missed measurements by more, nearly always falling short, and sometimes had the wrong sign.", "Doping only moves the Fermi level in the static crystal's bands, which is crude at 10²¹ per cm³. Phonon drag and polarons are left out, and whether the crystal can be so doped or so heated isn't calculated.", "The remaining notes are on the crystal's structure and ground state.", "The gap in r²SCAN+rVV10 is typically 20 to 30% too narrow, by our tests."], "caution": "Some of these results are doubtful; see the notes after them.", "values": {"net_doping_per_cm3": [1e+18, 1e+19, 1e+20, 1e+21], "seebeck_coefficient_microvolt_per_K": {"300 K": [-361, -174, -53, null], "600 K": [-453, -260, -107, null], "900 K": [-518, -324, -158, null]}, "seebeck_coefficient_with_scattering_by_density_of_states_microvolt_per_K": {"300 K": [-312, -134, -26, null], "600 K": [-399, -208, -54, null], "900 K": [-450, -255, -82, null]}, "seebeck_coefficient_by_axis_microvolt_per_K": {"a": {"300 K": [-359, -174, -52, null], "600 K": [-452, -259, -106, null], "900 K": [-516, -321, -154, null]}, "c": {"300 K": [-362, -175, -53, null], "600 K": [-454, -261, -109, null], "900 K": [-520, -326, -161, null]}}, "conductivity_over_relaxation_time_1e18_per_ohm_m_s": {"300 K": [0.084, 0.83, 7.6, null], "600 K": [0.081, 0.8, 7.6, null], "900 K": [0.078, 0.77, 7.3, null]}, "conductivity_over_relaxation_time_by_axis_1e18_per_ohm_m_s": {"a": {"300 K": [0.06, 0.59, 5.3, null], "600 K": [0.057, 0.57, 5.3, null], "900 K": [0.054, 0.54, 5.1, null]}, "c": {"300 K": [0.13, 1.3, 12, null], "600 K": [0.13, 1.3, 12, null], "900 K": [0.12, 1.2, 12, null]}}, "fermi_level_above_the_conduction_band_bottom_eV": {"300 K": [-0.04, 0.03, 0.21, null], "600 K": [-0.14, -0.01, 0.19, null], "900 K": [-0.26, -0.08, 0.16, null]}, "conductivity_mass_in_electron_masses": {"300 K": [0.34, 0.34, 0.37, null], "600 K": [0.35, 0.35, 0.37, null], "900 K": [0.36, 0.36, 0.38, null]}, "seebeck_mass_in_electron_masses": {"300 K": [0.35, 0.35, 0.38, null], "600 K": [0.37, 0.37, 0.42, null], "900 K": [0.4, 0.41, 0.47, null]}, "highest_power_factor_over_relaxation_time_1e10_W_per_m_K2_s": {"300 K": 4.3, "600 K": 15, "900 K": 27}, "doping_at_that_power_factor_per_cm3": {"300 K": 6e+20, "600 K": 6e+20, "900 K": 6e+20}, "seebeck_coefficient_at_that_power_factor_microvolt_per_K": {"300 K": -34, "600 K": -62, "900 K": -88}, "with_a_coefficient_of_at_least_100_microvolt_per_K": {"highest_power_factor_over_relaxation_time_1e10_W_per_m_K2_s": {"300 K": 2.6, "600 K": 9.0, "900 K": 26}, "doping_at_that_power_factor_per_cm3": {"300 K": 2e+19, "600 K": 1e+20, "900 K": 4e+20}, "seebeck_coefficient_at_that_power_factor_microvolt_per_K": {"300 K": -134, "600 K": -101, "900 K": -101}}, "gap_of_these_bands_eV": 2.23}, "structure": {"origin_choice": 2, "cell": {"a": 7.733, "c": 6.201}, "sites": [["Sr", "2a", 0.25, 0.25, 0], ["Ga", "2d", 0.75, 0.25, 0.5], ["Al", "2c", 0.75, 0.25, 0], ["Se", "8m", 0.0814, 0.9186, 0.2468]], "relaxed_in": "r²SCAN+rVV10", "starting_structure": "a calculated one, made by putting other elements into a structure from the Materials Project or the Crystallography Open Database and relaxing it with the learned potential PET-OMat"}, "ground_state": {"method": "r²SCAN+rVV10", "program": "dft", "energy_above_hull_meV_per_atom": 8, "magnetic_order": "none"}, "notes_on_the_results": {"notes": ["The bands have a gap of 2.23 eV, against a gap of 2.27 eV without spin–orbit coupling.", "Within 0.3 eV of their bottom, the conduction bands have minima at Z (one valley) and at Γ (one valley, 0.28 eV higher). Valleys with a barrier of under 15 meV between them count as one.", "A null Seebeck coefficient at one doping is where the Fermi level would lie over 0.5 eV beyond the gap, which wasn't calculated.", "The highest power factor is sought among the dopings of 10¹⁷ to 10²¹ per cm³ that give the coefficient the carriers' own sign, and leave the Fermi level within 0.5 eV of the gap. At 300 and 600 K it is still rising at one of those limits. At 300, 600 and 900 K its coefficient is under 100 μV/K in size, so the carriers' own conduction of heat would leave a poor thermoelectric."]}, "run_times": {"this_property": ["r²SCAN single point, 2 runs (14 atoms): 10 s (36 k-points) and 15 s (96 k-points) on 4 vCPUs (AMD EPYC).", "r²SCAN single point with band energies, 3 runs (14 atoms, 36 k-points): from 11 s (bands at 13 k-points) to 20 s (bands at 37 k-points) on 4 vCPUs (AMD EPYC), summing to 44 s.", "r²SCAN+SOC single point with band energies, 4 runs (14 atoms, 36 k-points): from 10 s (bands at 7 k-points) to 73 s (bands at 84 k-points) on 16 vCPUs, summing to 2.7 min.", "BoltzTraP2, band interpolation and Boltzmann transport (14 atoms, 12 bands, 165 irreducible k-points): 9 s on 4 vCPUs (AMD EPYC).", "BoltzTraP2, band interpolation and search for valleys (14 atoms, 12 bands, 165 irreducible k-points): 6 s on 4 vCPUs (AMD EPYC).", "Together these used 49 vCPU-minutes."]}}